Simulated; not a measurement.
{"film": "amorphous Ga–Zn oxide (Ga:Zn = 1:1)", "defect": "one added H", "method": "Plane-wave PAW DFT in VASP 6.6.1, with the potentials In_d, Ga_d_GW, Zn, O and H, at 450 eV, in a periodic amorphous cell of about 72 metal atoms, made self-consistent at the one k-point (¼, ¼, ¼). Each run begins with a rough one in PBEsol, which in a charged cell gives a BRMIX warning, as it starts from neutral atoms. Every run is a single point at a structure that r²SCAN relaxed in our DFT code, in a cell that a learned potential had quenched. A defect's structure is a minimum from a search about one site. It needn't be the lowest there, nor its charge the stable one. The cell has one defect for about 100 O, and a uniform background cancels any charge. Its O are matched to the perfect film's by the least movement, which also names any vacant site, and a distance from the defect is from the nearest of that site and its H. r²SCAN and LAK are meta-GGAs, and HSE06 is a screened hybrid. A quadrupole coupling, as NMR sees it, is C_Q = eQV_zz/h, where V_zz is the largest principal value in size of the electric field gradient at the nucleus, with the atoms at rest and no spin. η is that tensor's asymmetry, from 0 to 1, and near 1 the sign of C_Q means little. Q is 2.85783 for ²H, −25.58 for ¹⁷O, 772 for ¹¹⁵In, 107 for ⁷¹Ga and 122 for ⁶⁷Zn, in mb (Pyykkö, Mol. Phys. 116, 1328, 2018), the last good to 8%. The cores are frozen, so their polarisation is left out. The atoms described are any H, any hydroxyl's O, the nearest metal to any H on metal and, where electrons are trapped, the nearby metal or pair of metals whose spheres gain most s electrons in r²SCAN. Beside an H, those must also match the metals that hold the electrons in our DFT code. If that leaves no O or no metal, the most changed one is added, which is that within 4 Å whose 1s level the defect moves most, up or down. In, Ga and Zn count as bonded to O within 2.65, 2.35 and 2.5 Å, and to H within 2.45, 2.2 and 2.25, and H to O within 1.3.", "film's_making": "The film is modelled by 8 cubic, periodic and stoichiometric cells of 162 atoms, with no surface and no hydrogen of their own. A learned potential cooled each from a melt, at 10 K/ps from 1,900 to 700 K, at no pressure. r²SCAN relaxed the cells to zero pressure, though a cube keeps a shear stress of about 1 GPa, and aged them: it put a vacancy (neutral, and +2) or a proton at each O, or a hydride beside each metal atom, relaxed, undid that and relaxed again, and kept any form that was over 0.04 eV lower with no O–O or metal–metal bond. A wider search can still find lower ones. A sputtered or ALD film isn't made so, and its structure may differ.", "known_errors": "Against PySCF's r²SCAN with all electrons in 11 small molecules, the gradients at In, Ga and Zn were on average 10 to 12% too small with the usual potentials, and 2 to 4% with semicore ones, which free the next s and p shells. With either they were about 4% too small at O, and 3% too large at H. In four cells of amorphous InGaZnO₄, semicore potentials raised In's by 10%, Ga's by 9% and Zn's by 4%. No value here is corrected for that. In five defects' cells with the usual potentials, a cutoff of 600 eV or four k-points moved an element's in r²SCAN by under 1% on average. No larger cell was tried, and no second code has repeated a film.", "lab_check": "Against seven measured couplings of Zn, Ga and O in crystalline oxides and hydroxides, r²SCAN's median miss was 20%, which misses our bar of 15%, LAK's 20% and HSE06's 18%. r²SCAN's were 20 to 26% too small at three Ga, 43% at the one Zn, and up to 17% too large at three O. With semicore potentials, which we tried afterwards, its median miss was 18%. We found none at In or H, or in a film.", "series": "Quadrupole couplings: added H atoms in amorphous Ga–Zn oxide (Ga:Zn = 1:1)", "cell": {"name": "cell 1, site 110", "atoms_with_no_defect": "Ga36 Zn36 O90", "side_Å": 12.61, "film's_density_g/cm³": 5.17}, "charge": "−1", "hydrogen_is": "H on metal", "atoms_within_4_Å_of_the_defect_or_described_below,_by_their_numbers_in_this_cell,_xyz_in_Å": "H 162: 0.00 0.00 0.00; Zn 57: -1.51 0.34 0.60; Zn 44: 0.95 0.55 1.52; Zn 52: -0.69 -0.30 -2.14; O 80: -0.55 1.91 1.62; O 124: 1.17 0.03 -2.29; O 154: 0.27 -1.04 2.38; O 110: -2.38 0.15 -1.20; Zn 58: -0.24 -2.58 1.14; O 143: 1.23 -2.65 -0.14; Zn 62: 1.94 -1.57 -1.66; O 101: 2.75 0.97 0.86; Zn 68: 1.57 1.81 -1.88; O 94: -2.10 -2.36 0.56; O 150: -0.89 -2.25 -2.24; Ga 1: -0.33 3.30 0.42; O 75: -1.72 2.91 -0.74; O 97: -2.83 0.03 2.02; O 122: 1.27 3.26 -0.61; Zn 55: -1.38 -0.70 3.40; Ga 12: -3.14 1.86 -1.32; Ga 28: -1.78 -3.40 -1.07", "about_this_form": ["This form came from a search for H on metal, which usually isn't the lowest at this charge: in r²SCAN a hydroxyl beside a metal–metal bond is often lower.", "The film doesn't go back once this defect is undone, so its changes include a lasting rearrangement."], "nuclei": [{"nucleus": "²H of atom 162", "is": "an H on metal", "neighbours_(and_how_many_O_each_metal_has)": "Zn at 1.66 Å (3 O), Zn at 1.88 Å (4 O); nearest O at 2.56 and 2.57 Å", "C_Q_MHz": {"r²SCAN": -0.034, "LAK": -0.035, "HSE06": -0.036}, "η": {"r²SCAN": 0.89, "LAK": 0.88, "HSE06": 0.85}}, {"nucleus": "¹⁷O of atom 97", "is": "the most changed O within 4 Å", "neighbours_(and_how_many_O_each_metal_has)": "Ga at 1.90 Å (4 O), Zn at 1.97 Å (3 O), Zn at 2.05 Å (4 O), Zn at 2.13 Å (4 O)", "from_the_defect_Å": 3.48, "in_the_perfect_film": "Ga at 1.89 Å (4 O), Zn at 1.97 Å (4 O), Zn at 2.00 Å (4 O), Zn at 2.13 Å (4 O)", "moved_from_there_Å": 0.18, "in_the_perfect_film_in_r²SCAN": {"C_Q_MHz": -2.43, "η": 0.84}, "C_Q_MHz": {"r²SCAN": 2.0, "LAK": 1.86, "HSE06": 2.1}, "η": {"r²SCAN": 0.64, "LAK": 0.67, "HSE06": 0.61}}, {"nucleus": "⁶⁷Zn of atom 57", "is": "the nearest metal to an H on metal", "neighbours": "O at 1.97, 2.01 and 2.11 Å; H at 1.66 Å; nearest metal Zn at 2.64 Å", "from_the_defect_Å": 1.66, "in_the_perfect_film": "O at 1.94, 1.97, 2.01 and 2.03 Å; nearest metal Zn at 2.79 Å", "moved_from_there_Å": 0.16, "in_the_perfect_film_in_r²SCAN": {"C_Q_MHz": -17.2, "η": 0.9}, "C_Q_MHz": {"r²SCAN": 33.4, "LAK": 34.2, "HSE06": 33.9}, "η": {"r²SCAN": 0.55, "LAK": 0.56, "HSE06": 0.58}}], "other_atoms_within_4_Å": {"columns": "the atom (and its neighbours), its distance from the defect in Å, C_Q in MHz in the perfect film in r²SCAN, the same here in r²SCAN, LAK and HSE06, and η here in r²SCAN", "rows": ["Zn 44 (4 O and 1 H, was 4 O) 1.88 -24.9 -14.0 -14.3 -14.4 0.83", "Zn 52 (4 O) 2.27 -18.8 -20.8 -21.1 -21.9 0.04", "O 80 (GaZn3) 2.56 1.84 2.27 2.15 2.36 0.86", "O 124 (Zn3) 2.57 4.13 4.06 3.77 4.17 0.58", "O 154 (GaZn3, was Zn4) 2.61 -1.43 1.68 1.62 1.72 0.44", "O 110 (GaZn3) 2.67 2.49 2.15 2.02 2.25 0.71", "Zn 58 (5 O) 2.83 -9.8 13.2 13.6 13.6 0.23", "O 143 (GaZn3) 2.93 1.94 2.34 2.28 2.38 0.49", "Zn 62 (4 O) 3.00 -20.6 -21.3 -21.6 -22.3 0.97", "O 101 (GaZn3) 3.04 -3.10 -2.82 -2.69 -2.93 0.87", "Zn 68 (4 O) 3.05 -23.8 -32.0 -32.5 -33.4 0.81", "O 94 (Ga2Zn) 3.20 -4.95 4.76 4.47 4.92 0.90", "O 150 (Ga2Zn) 3.29 4.02 4.19 3.97 4.38 0.61", "Ga 1 (4 O) 3.34 7.3 8.5 8.5 8.8 0.51", "O 75 (Ga2Zn) 3.46 -5.05 -5.07 -4.76 -5.27 0.73", "O 122 (GaZn3) 3.55 -3.35 -3.24 -3.17 -3.34 0.56", "Zn 55 (4 O) 3.74 25.4 -21.2 -21.4 -21.8 0.90", "Ga 12 (4 O) 3.88 -20.7 -19.1 -19.0 -20.0 0.85", "Ga 28 (4 O, was 5 O) 3.98 -25.9 -24.0 -24.2 -25.0 0.80"]}, "run_times": ["r²SCAN ground state, with core levels and field gradients, in VASP, 2 runs (162 to 163 atoms): 585 to 800 s each on 16 vCPUs (AMD EPYC).", "LAK ground state, with core levels and field gradients, in VASP (163 atoms): 656 s on 16 vCPUs (AMD EPYC).", "HSE06 ground state, with core levels and field gradients, in VASP (163 atoms): 3,828 s on 16 vCPUs (AMD EPYC)."]}